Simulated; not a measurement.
{"formula": "CsFe2Cl6", "space_group": "C2", "property": "altermagnetism and spin splitting", "method": {"name": "r²SCAN+U+rVV10 (U = 2.5 eV on Fe)", "program": "dft", "known_error": "Its classing of a given order agreed with a second analysis for all 137 antiferromagnets in our tests, so it is as sure as the calculated order and structure."}, "notes": ["The remaining notes are on the crystal's structure and ground state.", "In our tests on five chlorides and bromides, the gap in r²SCAN with a U was up to 1.5 eV too narrow.", "r²SCAN+U+rVV10 can choose the wrong magnetic order, or give one to a crystal that really has none.", "With a U, an order of the d orbitals can distort a crystal far more than it really does."], "caution": "Some of these results are doubtful; see the notes after them.", "values": {"is_altermagnet": false, "largest_spin_moment_within_a_sphere_μB": 3.87, "best_other_order_less_best_altermagnet_meV_per_magnetic_atom": -0.4}, "structure": {"cell": {"a": 12.925, "b": 14.975, "c": 6.102, "beta": 99.41}, "sites": [["Cs", "2a", 0, 0, 0], ["Cs", "2b", 0, 0.2713, 0.5], ["Fe", "4c", 0.1861, 0.7081, 0.9089], ["Fe", "4c", 0.1926, 0.5539, 0.3946], ["Cl", "4c", 0.1052, 0.4389, 0.2337], ["Cl", "4c", 0.1184, 0.8266, 0.7382], ["Cl", "4c", 0.1277, 0.5808, 0.7402], ["Cl", "4c", 0.1318, 0.0614, 0.5373], ["Cl", "4c", 0.1346, 0.6996, 0.2424], ["Cl", "4c", 0.1412, 0.2097, 0.0436]], "relaxed_in": "r²SCAN+U+rVV10 (U = 2.5 eV on Fe)", "starting_structure": "a calculated one from the Alexandria database"}, "ground_state": {"method": "r²SCAN+U+rVV10", "program": "dft", "energy_above_hull_meV_per_atom": 105, "magnetic_order": "antiferromagnetic"}, "notes_on_the_results": {"notes": ["In the calculated order, spins are opposed in all of the Fe1–Fe2 pairs at 3.75 Å and in all at 3.91 Å. An element's sites are numbered as they come in the structure. The real crystal's pattern can be another.", "It isn't an altermagnet, since a translation takes one spin's atoms to the other's, which makes the two spins' bands the same at every k-point. Of the orders that were searched, the best altermagnet lies within 0.5 meV per Fe of it, which is too close to rank. That compares the best order of each sort on the structure and k-points of the search's rougher runs, and so leaves out what each gains by relaxing.", "The remaining notes are on the crystal's structure and ground state.", "The crystal's relaxation began in space group C2/c with 18 atoms in the primitive cell, and didn't keep that symmetry."]}}